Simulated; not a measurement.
{"formula": "DyFeO3", "space_group": "Pnma", "property": "electric field gradients and quadrupole couplings", "method": {"name": "r²SCAN+U (U = 2.5 eV on Fe)", "program": "our DFT code", "known_error": "In our tests on 74 crystals, none a known magnet or with a U, 83 quadrupole couplings lay typically 10% from the measured ones, but small ones can be far off, and in four salts with nearly degenerate d orbitals Fe's Mössbauer splittings were mostly 1.6 to 3 times too large."}, "notes": ["The gradients are for atoms at rest. Vzz is the tensor's principal value of largest size. A coupling is the size of eQVzz/h, for the isotope's tabulated quadrupole moment Q (Stone, IAEA, INDC(NDS)-0833, 2021). A site's number counts its element's sites in the structure's order.", "The gradients are those of the magnetic state, whose order, uneven filling of the orbitals or slight distortion can give a site a gradient or an asymmetry that the structure's symmetry forbids. Where it makes a site's atoms differ, the largest is given. An NQR line leaves out the hyperfine field of that order, which would split it.", "Any hyperfine field from the 4f moments of Dy is left out.", "The remaining notes are on the crystal's structure and ground state.", "Dy is calculated as trivalent, with its 4f electrons held in the core, so their moment and levels are left out. Its PAW file is pslibrary's, regenerated with an added f projector that was set by agreement with VASP.", "In our tests on oxides, the gap in r²SCAN with a U missed measured ones by 0.5 eV on average, and was about as often too wide as too narrow.", "r²SCAN+U can choose the wrong magnetic order, or give one to a crystal that really has none."], "structure": {"cell": {"a": 5.599, "b": 7.617, "c": 5.272}, "sites": [["Dy", "4c", 0.0696, 0.25, 0.4803], ["Fe", "4a", 0, 0, 0], ["O", "4c", 0.4597, 0.25, 0.6132], ["O", "8d", 0.1956, 0.5581, 0.6928]], "relaxed_in": "r²SCAN+U (U = 2.5 eV on Fe)", "starting_structure": "a measured one from the Crystallography Open Database"}, "values": {"sites": {"Dy": {"Vzz_1e21_V_per_m2": null}, "Fe": {"Vzz_1e21_V_per_m2": 1.51, "asymmetry": 0.68}, "O1": {"Vzz_1e21_V_per_m2": 4.21, "asymmetry": 0.26, "Vzz_axis": "along b", "isotope": "17O", "quadrupole_coupling_size_MHz": 2.6, "highest_NQR_line_MHz": 0.771}, "O2": {"Vzz_1e21_V_per_m2": 4.09, "asymmetry": 0.63, "Vzz_axis": "at 20° to its shortest bond (to Fe)", "isotope": "17O", "quadrupole_coupling_size_MHz": 2.53, "highest_NQR_line_MHz": 0.712}}}, "ground_state": {"method": "r²SCAN+U", "program": "our DFT code", "energy_above_hull_meV_per_atom": 0, "magnetic_order_without_4f_moments": "antiferromagnetic"}, "notes_on_the_results": {"notes": ["In 10²¹ V/m², Vzz comes out as −16.2 (asymmetry 0.46) at Dy. That isn't given as a value, since the 4f electrons are frozen as a round shell, which leaves out their own gradient.", "By Löwdin's projections, O1's p orbital along the axis of Vzz holds 1.67 electrons, and the two across it 1.72 each on average; O2's p orbital along the axis of Vzz holds 1.67 electrons, and the two across it 1.72 each on average. These counts move charge from anions to cations, so they compare only between sites with like neighbours, and to about 0.03 electron. In our tests an imbalance of under 0.2 electron followed the gradient poorly."]}, "run_times": {"this_property": ["Our DFT code, r²SCAN+U single point with electric field gradients (20 atoms, 180 k-points, spin-polarised): 28 s on 16 vCPUs (AMD EPYC).", "Our DFT code, r²SCAN+U single point (20 atoms, 180 k-points, spin-polarised): 40 s on 16 vCPUs (AMD EPYC).", "Together these used 18 vCPU-minutes."]}}